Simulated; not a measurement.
{"formula": "Ba2GeS4", "space_group": "P2_1/m", "property": "orbital make-up of the electronic states", "method": {"name": "r²SCAN+rVV10, with Löwdin's projections of the states", "program": "our DFT code", "known_error": "In our tests on 61 crystals, our DFT code and VASP agreed within 0.05 eV on a centre and 1 point on a share nine times in ten, but another choice of orbitals often changes a share by 10 to 60% of itself, and typically moves a centre by 0.1 eV, or by 0.3 for an early metal's d and 0.7 for a metal's p."}, "notes": ["Our DFT code projects the states on free atoms' orbitals, made orthogonal by Löwdin's method, and our own script averages over energy, so counts and shares are approximate.", "A shell's centre is the mean energy of the middle 80% of its filled states, over all its element's atoms, and its marks are the means around their 10% and 90% points. Its count includes its share of the bonds, so a formally empty shell has one too.", "Energies are from the valence-band top, and states are counted down to −17 eV. A shell may have gaps between its marks, so its centre is a mean and needn't be a level. Weight in a distant band can pull a mark far out, and the centre too.", "The shares of the highest filled and the lowest empty state are means over any states that are degenerate with them. Those within 0.3 eV can differ, since a flatter band nearby can outweigh that state.", "The rest of the states lies in shells that aren't named, such as most elements' outer s, or in no orbital, as between the atoms. Most metals' empty p shells aren't projected on, so their neighbours' counts and shares take in part of that weight.", "The empty d shell of Ba is projected on for the shares, and not for the counts.", "The d shell of Ba is wide enough to take in part of the neighbours' states, so its weight in the filled states can be too high.", "These states are calculated without spin–orbit coupling, which would split Ba 5p.", "The remaining notes are on the crystal's structure and ground state.", "The gap in r²SCAN+rVV10 is typically 20 to 30% too narrow, by our tests."], "structure": {"cell": {"a": 6.7, "b": 6.789, "c": 8.904, "beta": 109.34}, "sites": [["Ba", "2e", 0.208, 0.25, 0.0417], ["Ba", "2e", 0.2944, 0.25, 0.5795], ["Ge", "2e", 0.7954, 0.25, 0.2143], ["S", "2e", 0.5838, 0.25, 0.3594], ["S", "2e", 0.6386, 0.25, 0.951], ["S", "4f", -0.008, 0.0061, 0.7241]], "relaxed_in": "r²SCAN+rVV10", "starting_structure": "a calculated one from the Open Quantum Materials Database"}, "values": {"filled_shells": {"Ba 5p": {"electrons_per_atom": 6.0, "centre_eV": -11.99, "lower_mark_eV": -12.7, "upper_mark_eV": -11.1}, "Ge 4s": {"electrons_per_atom": 1.2, "centre_eV": -9.92, "lower_mark_eV": -13.9, "upper_mark_eV": -6.6}, "Ge 4p": {"electrons_per_atom": 2.3, "centre_eV": null, "lower_mark_eV": null, "upper_mark_eV": -3.0}, "S 3p": {"electrons_per_atom": 5.0, "centre_eV": -1.7, "lower_mark_eV": -4.3, "upper_mark_eV": -0.6}}, "shares_within_0.3_eV_of_the_valence_band_top_percent": {"S 3p": 93, "Ba 5d": 3, "Ge 4p": 1, "the rest": 3}, "shares_within_0.3_eV_of_the_conduction_band_bottom_percent": {"S 3p": 34, "Ge 4s": 30, "Ba 5d": 18, "Ge 4p": 2, "the rest": 16}, "shares_of_the_highest_filled_state_percent": {"S 3p": 94, "Ba 5d": 3, "the rest": 3}, "shares_of_the_lowest_empty_state_percent": {"S 3p": 33, "Ge 4s": 28, "Ba 5d": 11, "Ge 4p": 1, "the rest": 27}}, "ground_state": {"method": "r²SCAN+rVV10", "program": "our DFT code", "energy_above_hull_meV_per_atom": 0, "magnetic_order": "none"}, "notes_on_the_results": {"notes": ["Part of Ge 4p lies far down, among the s bands, which pull its lower mark down to −12.5 eV, and can pull its centre too, which comes out at −6.22 eV, so neither is given as a value.", "The highest energy at which Ba 5p holds most of the states is −11.62 eV, with no empty range between that and the next filled states."]}, "run_times": {"this_property": ["Our DFT code, r²SCAN+rVV10 single point with density of states, 2 runs (14 atoms, 48 k-points, 504-point k-mesh for the density of states): 37 to 48 s each on 16 vCPUs (AMD EPYC).", "Of these, the runs added for the analysis of the shells (methods run: r²SCAN+rVV10) used 13 vCPU-minutes.", "Of these, the runs added for the analysis of the band edges (methods run: r²SCAN+rVV10) used 9.9 vCPU-minutes.", "A calculation may also rest on runs that weren't added for it."]}}